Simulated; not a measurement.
{"formula": "KLuZnS3", "space_group": "Cmcm", "property": "spin–orbit splittings at the band edges", "method": {"name": "r²SCAN with spin–orbit coupling", "program": "dft", "known_error": "In our tests on 11 semiconductors with no atom heavier than tellurium, r²SCAN's split-off energies were typically 5% under the measured ones (in Carrier and Wei, arXiv:cond-mat/0403409), while its gaps are usually too narrow, and its spin splittings have had only one test against measurement (Sakano et al., arXiv:1205.3005)."}, "notes": ["The bands, and so the gap, were made self-consistent with spin–orbit coupling, with no atom moved.", "The crystal has an inversion, which with time reversal keeps every level twofold, so no band's spins are split.", "Coordinates of k are in the reciprocal axes of the conventional cell.", "The remaining notes are on the crystal's structure and ground state.", "The gap in r²SCAN is typically 20 to 30% too narrow, by our tests."], "caution": "Some of these results are doubtful; see the notes after them.", "values": {"r²SCAN_gap_without_the_coupling_eV": 3.1, "r²SCAN_gap_with_the_coupling_eV": 3.08, "valence_top_at": "Γ", "conduction_bottom_at": "zone-boundary point k = (0, 1, 0)", "valence_spin_splitting_meV": 0, "valence_spin_splitting_coefficient_α_eV_Å": 0, "conduction_spin_splitting_meV": 0, "conduction_spin_splitting_coefficient_α_eV_Å": 0}, "structure": {"cell": {"a": 3.909, "b": 14.151, "c": 10.351}, "sites": [["K", "4c", 0, 0.2562, 0.25], ["Lu", "4a", 0, 0, 0], ["Zn", "4c", 0, 0.5378, 0.25], ["S", "4c", 0, 0.9389, 0.25], ["S", "8f", 0, 0.3777, 0.5612]], "relaxed_in": "r²SCAN", "starting_structure": "a calculated one from the Open Quantum Materials Database"}, "ground_state": {"method": "r²SCAN", "program": "dft", "energy_above_hull_meV_per_atom": 28, "magnetic_order": "none"}, "notes_on_the_results": {"notes": ["Without the coupling, the valence edge at Γ has three levels within 174 meV. With it, the second pair of levels there lies 132 meV lower than the first, and the third 209 meV lower. The closest fit to one threefold level has a split-off energy of 89 meV. That doesn't count as a value, since without the coupling another level lies only 49 meV beyond them, and may be among those pairs.", "Without the coupling, the conduction edge isn't a threefold level that lies clear of the other bands, so it gets no split-off energy."]}, "run_times": {"this_property": ["r²SCAN+SOC single point with band energies (12 atoms, 48 k-points, with a search for the band edges over many further k-points): 20 s on 16 vCPUs (Intel Xeon)."]}}